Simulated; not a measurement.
{"property": "XPS core-level shifts at a defect", "host": "hexagonal La₂O₃", "formula": "La2O3", "space_group": "P-3m1", "defect": "a vacancy of La", "symbol": "v_La(-3)", "charge": -3, "series": ["Core-level shifts of the host's atoms around native defects in hexagonal La₂O₃"], "method": "Every value is calculated by DFT, and not measured, in the plane-wave PAW program VASP 6.6.1. The cell has 120 sites, on a lattice from r²SCAN in our DFT code, with one mean-value k-point, a cutoff of 410 eV and the PAW files La and O. The start is the lowest state of this charge in an earlier search of many sites, shapes and spins, in r²SCAN and HSE06. Its relaxation is in the meta-GGA r²SCAN, as a closed shell. That state's bonds, charges and core levels are used to choose at most three atoms, within 5.5 Å of the defect. On that structure, r²SCAN, the screened hybrid HSE06 and the GGA PBEsol give each one's binding energy as the difference of two total energies (ΔSCF), without and with a whole core hole. Its electron leaves the cell, the valence electrons relax, and the atoms and the other core electrons are held. The hole has no spin, and there is no spin–orbit coupling. Such an energy holds a constant of the PAW file, so only its shift is given, from a reference in the same supercell. Our own code aligns each cell with the perfect one by its far atoms' core levels, and takes out the potential of a charged defect's images, as Kumagai and Oba's point charges (Phys. Rev. B 89, 195205) in the crystal's calculated static permittivity. Bader charges are from critic2, with the smooth valence density summed in the whole density's basins, so they can differ from all-electron ones. The warm-ups start from neutral atoms' density, which in a charged cell draws a harmless warning from VASP's mixer (BRMIX).", "definitions": "A positive shift is to a higher binding energy. It's that between two peaks of one sample, with one Fermi level, in the limit of few defects. A defect that moves the Fermi level also moves all the peaks together, which isn't counted. A charged defect's own potential is counted, with no screening by free carriers or by a nearby defect of the other sign. The initial-state part is from the Kohn–Sham core level in the ground state, and the screening part is the rest, which is negative where the electrons screen the hole better than at the reference. The final state is the one that an SCF with a closed shell reached, and there are no satellites, widths or intensities. Few atoms lie beside a dilute defect, so a shift doesn't show that its peak could be seen. A small v is a vacancy.", "lab_check": "This method missed its lab check, whose mark was a mean miss of 25%. On 36 shifts of a host's atom with one or two known bonds changed, r²SCAN's mean miss was 0.63 eV, or 56% of the measured shifts' mean size (59% in HSE06 and 52% in PBEsol). Of the 34 that were measured at 0.3 eV or more, it gave 33 the right sign and 1 almost no shift, but it gave the smaller shift of Si–H in silicon the wrong sign. All are lines of O, C, Si, Ge or As, so no metal's line was checked, and none was measured at a lone defect in a bulk crystal. They are of the same bond at a surface, at an interface or in a film, where its strain, screening and charge differ. Our shift was too large in 13 of the 14 where our defect was charged (mostly O–H), and too small in 15 of the 22 where it was neutral. On 6 shifts between two forms of a guest, mostly in heavily doped or implanted samples, r²SCAN's mean miss was 2.55 eV (89%), with every sign right. Most of that miss is from two shifts in SiO₂ between forms of opposite charge, which it made about 2.5 times too large.", "known_error": "In our tests in r²SCAN, a cell about twice as large moved 35 shifts at 16 charged defects by a mean 0.02 eV (1.5% of their mean size) and at most 0.08, and 12 shifts at 6 neutral ones by a mean 0.04 eV (6%) and at most 0.15, at a deep defect in silicon. A cutoff of 600 eV with harder PAW files for the light elements moved 20 shifts by a mean 0.01 eV (0.7%). Like atoms' core levels in the perfect cells differ by up to 0.04 eV, and mostly by under 0.01, so a shift of under 0.1 eV means little. Searching 61 defects again, with three times the random moves, found a lower state at 7 of their 183 stable charges (4%).", "lines": [{"line": "O 1s", "atom": "O1", "which": "the O whose bonds the defect changes most, or one of several such, which is on or near a site of its own, 2.5 Å from the nearest part of the defect", "neighbours_in_r²SCAN": "3 La at 2.29 to 2.32 Å", "Bader_charge_in_r²SCAN_e": -1.33, "against": "the line of O on the same kind of site in the perfect crystal", "shift_eV": {"r²SCAN": -0.71, "HSE06": -0.76, "PBEsol": -0.72}, "shift_from_the_mean_line_of_all_its_sites_eV": {"r²SCAN": -0.58, "HSE06": -0.63, "PBEsol": -0.59}, "agreement_between_methods": "The three methods agree on the sign. They span 0.05 eV, or 7% of their mean size.", "parts_in_r²SCAN_eV": {"initial_state": -0.69, "screening": -0.02}, "alignment_and_images_included_in_r²SCAN_eV": -0.51, "reference_sites_in_r²SCAN": [{"share": 0.33, "neighbours": "6 La at 2.73 Å", "Bader_charge_e": -1.44, "shift_from_the_mean_eV": -0.26}, {"is_this_atom's": true, "share": 0.67, "neighbours": "4 La at 2.37 to 2.45 Å", "Bader_charge_e": -1.36, "shift_from_the_mean_eV": 0.13}]}], "structure_in_r²SCAN": {"shape": "A 7-fold site of La is empty. Of the host's other atoms, these have drawn together: La–O from 3.68 to 2.65 Å.", "largest_force_eV_per_Å": 0.03, "triplet_above_the_closed_shell_at_this_structure_and_k_point_eV": 4.3, "nearest_and_most_shifted_atoms": {"columns": "atom, x, y and z (Å from the defect's middle), Bader charge (e), and initial-state shift (eV; La 3d and O 1s) from its own site in the perfect crystal, or for one of the defect's own atoms from its reference", "rows": ["O1 0.002 -2.398 -0.769 -1.33 -0.69", "O2 2.090 1.221 -0.764 -1.33 -0.67", "O3 -2.091 1.225 -0.764 -1.33 -0.66", "O4 -2.214 -1.292 1.621 -1.42 -0.58", "O5 2.216 -1.292 1.620 -1.42 -0.57", "O6 0.002 2.627 1.603 -1.42 -0.60", "O7 0.001 0.028 -3.346 -1.37 -0.62", "O8 0.000 0.060 3.581 -1.37 -0.26", "La9 0.000 -2.208 2.907 +2.10 -0.09", "La10 1.965 1.165 2.939 +2.09 -0.12", "La11 -1.965 1.165 2.940 +2.09 -0.11", "La12 0.002 -2.296 -3.084 +2.06 -0.34", "La13 -3.854 -0.019 -0.021 +2.07 -0.37", "La14 3.856 -0.019 -0.021 +2.07 -0.37", "La15 -2.011 1.175 -3.080 +2.06 -0.36", "La16 2.013 1.174 -3.080 +2.06 -0.36", "La17 0.002 4.575 3.042 +2.07 -0.55"]}, "primitive_cell_Å": ["3.9352 0.0000 0.0000", "-1.9676 3.4080 0.0000", "0.0000 0.0000 6.1270"], "supercell_matrix": [[2, 4, 0], [2, -2, 0], [-1, -2, -2]], "nearest_image_Å": 13.6}, "run_times": ["r²SCAN relaxation in VASP, with core levels and a triplet's single point (119 atoms): 6,557 s on 16 vCPUs (AMD EPYC).", "r²SCAN relaxation of the perfect cell in VASP, with core levels (120 atoms): 1,021 s on 16 vCPUs (AMD EPYC).", "r²SCAN single point in VASP, and its Bader charges in critic2, 2 runs (119 to 120 atoms): 481 to 716 s each on 16 vCPUs (AMD EPYC).", "r²SCAN single points without a core hole and with each, in VASP, from a semilocal warm-up, 2 runs (119 to 120 atoms): 2,306 to 2,369 s each on 16 vCPUs (AMD EPYC).", "HSE06 single point without a core hole, in VASP, from a semilocal warm-up, 2 runs (119 to 120 atoms): 1,442 to 1,659 s each on 16 vCPUs (AMD EPYC, Intel Xeon).", "HSE06 single point with a core hole, in VASP, from a semilocal warm-up, 3 runs (119 to 120 atoms): 1,027 to 1,683 s each on 16 vCPUs (AMD EPYC, Intel Xeon).", "PBEsol single points without a core hole and with each, in VASP, from a semilocal warm-up, 2 runs (119 to 120 atoms): 372 to 1,007 s each on 16 vCPUs (AMD EPYC, Intel Xeon).", "PBEsol single point without a core hole, in VASP, from a semilocal warm-up (120 atoms): 292 s on 16 vCPUs (AMD EPYC)."]}